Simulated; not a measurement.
{"material": "amorphous Be₀.₉P₀.₁O₁.₁₅ on 4H-SiC", "family": "amorphous insulators on GaN and silicon carbide", "design": {"channel": "4H-SiC", "host": "Be", "guest": "P", "share": 0.1, "nitrogen": 0}, "what": "band alignment of amorphous Be₀.₉P₀.₁O₁.₁₅ on 4H-SiC(0001)", "method": "The line-up is the mean of 10 stacks in r²SCAN, and the insulator's edges are the median of 6 vibrating cells in dielectric-dependent PBE0. All were quenched with the learned potential PET-MAD. The channel's edges are HSE06's, with spin–orbit coupling. The code is our DFT code, but for the channel's lattice and spin–orbit shift and the permittivity, which are VASP's. The interfaces are abrupt, with no interlayer. A stack has a gap if r²SCAN gives it over 0.3 eV at its one k-point. The others are averaged in, and the barriers are unsound if they are the majority. The optical permittivity is from r²SCAN in VASP.", "check_against_measurements": {"summary": "Barriers for holes were compared with 18 photoemission values from three groups, mostly of simple oxides on GaN. A change of insulator within one group's values was 0.63 eV off, against 1.03 eV for predicting no change, but among the metal oxides alone it was hardly better than predicting no change. Barriers for electrons failed the same check (1.6 eV off, no better than no change), and oxynitrides, the interface's own dipole and the other properties are unchecked.", "properties": {"barrier for holes": {"bar": "missed, with an error in a change of 0.63 eV, where 0.5 was allowed and predicting no change gives 1.03", "least_change_taken_as_resolved": "0.65 eV"}}, "failed": {"barrier for electrons": "an error in a change of 1.63 eV, against a bar of 0.50 and 1.60 for predicting no change"}}, "known_limit": "Against 12 measured cases on GaN and SiC, ten of this method's conduction edges were within about 0.8 eV, as often high as low. MgO's was about 3 eV too low, and that of an oxide of Al and Ti 1.5 eV too high. So a change in the barrier for electrons between insulators was no better than predicting none.", "caveats": ["By our own rule, a cell is partly crystallised if its cations' strongest Bragg peak is over half a perfect crystal's. Glassy ones have 0.15 to 0.4 of it, and some lie between.", "The hybrid's gaps of these glasses can miss those of real films by about 2 eV either way. Silica's is 9.9 eV against a measured 8.9 (Afanas'ev and Stesmans, 2000), and MgO's barriers on GaN are 2.3 eV for holes and 0.1 for electrons, against a measured 1.2 and 2.8 (Supardan and colleagues, 2019)."], "percent_of_stacks_with_a_gap": 90.0, "channel_gap_ev": 3.137, "values": {"electron_barrier_ev": 2.728, "hole_barrier_ev": 2.777, "insulator_gap_ev": 8.641, "density_g_cm3": 2.327, "optical_permittivity": 2.501}, "standard_errors_of_sampling": {"electron_barrier_ev": 0.216, "hole_barrier_ev": 0.204, "insulator_gap_ev": 0.059, "density_g_cm3": 0.029, "optical_permittivity": 0.024}, "partly_crystallised_but_counted_with_the_rest": {"stacks": "0 of 10", "cells_of_the_glass": "0 of 6"}, "definitions": "The barrier for holes is the channel's valence edge less the insulator's, and that for electrons is the insulator's conduction edge less the channel's. By our own rule, the glass's valence edge passes over one filled level for every 20 anions, which in oxides usually puts it 0.2 to 0.7 eV under the highest, and with nitrogen can put it further. Its conduction edge passes over up to as many empty levels that are spread over fewer than ten atoms.", "run_times": ["r²SCAN and HSE06 on the channel's crystal in our DFT code (8 atoms): 8 s on 16 vCPUs (Intel Xeon).", "melt, quench and vibrations of the glass with PET-MAD, 6 runs (139 atoms): 3,218 to 3,987 s each on 4 vCPUs (AMD EPYC).", "r²SCAN relaxation of the glass in our DFT code, 6 runs (139 atoms): 128 to 317 s each on 16 vCPUs (Intel Xeon).", "levels of the glass in our DFT code, once with HSE06 and twice with dielectric-dependent PBE0, 6 runs (139 atoms): 158 to 400 s each on 16 vCPUs (AMD EPYC, Intel Xeon).", "melt and quench of the insulator on the channel with PET-MAD, 10 runs (313 atoms): 1,181 to 5,265 s each on 16 vCPUs (AMD EPYC, Intel Xeon).", "r²SCAN relaxation of the stack in our DFT code, 10 runs (409 atoms): 209 to 501 s each on 16 vCPUs (Intel Xeon)."]}